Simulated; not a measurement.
{"formula": "AgAu4Ga", "space_group": "Imma", "property": "band gap", "method": {"name": "HSE06, without phonons or spin–orbit coupling", "program": "dft", "known_error": "In our tests HSE06 closed several narrow gaps, of up to 0.3 eV, and an optical one of 0.75 eV. A zero can also be false where the real crystal has a lower symmetry."}, "structure": {"cell": {"a": 4.695, "b": 16.694, "c": 5.377}, "sites": [["Ag", "4e", 0, 0.25, 0.4076], ["Au", "8h", 0, 0.0808, 0.4212], ["Au", "8h", 0, 0.1639, 0.9059], ["Ga", "4a", 0, 0, 0]], "relaxed_in": "r²SCAN", "starting_structure": "a calculated one from the Alexandria database"}, "values": {"band_gap_eV": 0.0, "band_gap_with_spin_orbit_eV": null}, "ground_state": {"method": "r²SCAN", "program": "dft", "energy_above_hull_meV_per_atom": 48, "band_gap_eV": 0.0, "band_gap_with_spin_orbit_eV": 0.0, "magnetic_order": "none"}, "notes_on_the_results": {"notes": ["HSE06 with spin–orbit coupling wasn't run, since so plain a metal would have no gap with it either.", "The remaining notes are on the crystal's structure and ground state.", "The crystal's relaxation began in space group C2/c with 12 atoms in the primitive cell, and ended within 0.03 Å of the higher symmetry of space group Imma."]}, "run_times": {"this_property": ["HSE06 single point with band energies (12 atoms, 75 k-points, bands at 10 k-points): 50 s on 16 vCPUs (Intel Xeon)."]}}